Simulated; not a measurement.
{"formula": "Ag4SiO4", "space_group": "P4_2/n", "property": "point defect", "of": {"defect": "interstitial H"}, "method": {"name": "r²SCAN supercell at one k-point, searched from several starting structures in PBEsol, corrected for its size, and set against HSE06's band edges", "program": "VASP 6.6.1, with our DFT code for the band edges and the permittivity, and pydefect 0.10.1 for the correction", "known_error": "This sort of defect wasn't checked systematically, but donors' levels deeper than 0.1 eV were 0.4 eV from measured ones on average, and anion vacancies' 0.6 eV; formation energies were 0.5 eV off for Schottky and Frenkel pairs, nearly all in halides, and a like calculation of neutral oxygen vacancies was 0.8 eV off."}, "notes": ["Charges from +1 to −1 were calculated, in a supercell of 72 atoms whose images lie 10.5 Å apart. There, at one mean-value k-point, away from Γ, VASP relaxed ten defect structures with PBEsol, and then, with r²SCAN, the best at each charge that the defect held. A relaxation stops, often at its first step in the second functional, once it is predicted to gain under 4 meV more in the first or 8 meV in the second, and that gain is counted. One that runs out of steps may have up to 50 meV left. The size correction (after Kumagai and Oba) uses a static permittivity of 8.6 to 9.1 by axis.", "Steam and hydrogen's other gaseous compounds are counted only as solids at 0 K, so in a crystal that hydrogen reduces easily the true formation energy is higher.", "The remaining notes are on the crystal's structure and ground state.", "r²SCAN puts Cu's and Ag's filled d levels too high, so such a compound's gap is typically 0.8 to 1.5 eV too narrow, and can close."], "caution": "Some of these results are doubtful; see the notes after them.", "structure": {"origin_choice": 2, "cell": {"a": 7.415, "c": 4.758}, "sites": [["Ag", "8g", 0.0733, 0.6389, 0.208], ["Si", "2a", 0.25, 0.25, 0.25], ["O", "8g", 0.0794, 0.1871, 0.0549]], "relaxed_in": "r²SCAN", "starting_structure": "a measured one from the Crystallography Open Database"}, "values": {"host_band_gap_eV": 1.85, "stable_charges": [1, 0, -1], "transition_levels": [{"charges": "+1/0", "above_valence_band_eV": 1.56, "below_conduction_band_eV": 0.29}, {"charges": "0/-1", "above_valence_band_eV": 1.76, "below_conduction_band_eV": 0.08}], "formation_energy_with_fermi_level_at_valence_band_top_eV": {"+1": 0.22, "0": 1.78, "-1": 3.54}, "formation_energy_with_fermi_level_in_mid_gap_eV": 1.14, "growth_for_these_energies": {"chemical_potentials_from_elements_at_0_K_eV": {"H": -1.36}, "in_equilibrium_with": ["solid SiO₂ from the Materials Project", "solid Ag₃O from the Materials Project", "solid H₂O from the Materials Project"]}, "unpaired_electrons": {"+1": 0, "0": 1, "-1": 0}}, "ground_state": {"method": "r²SCAN", "program": "our DFT code", "energy_above_hull_meV_per_atom": 0, "magnetic_order": "none"}, "notes_on_the_results": {"notes": ["Aligned by the mean electrostatic potential, HSE06's valence-band top lies 0.68 eV below r²SCAN's, and its conduction-band bottom 0.20 eV above r²SCAN's, whose gap is 0.97 eV with the supercell's settings. Unless it is said below, a deep level stays put while those edges move, so its depth changes by that edge's shift.", "At a charge of 0 the electron has a wide orbital made of the band's own states, so that electron's energy is counted from the conduction-band bottom, and moves with it from r²SCAN to HSE06.", "At a charge of +1, it has 1 O at 1.00 Å. At a charge of 0, with one unpaired electron and 52% of the atoms' spin on four Ag and two O, it has 1 O at 1.00 Å. At a charge of −1, it has 4 Ag at 1.83 to 1.90 Å.", "By these energies the crystal can't form from O₂ at 1000 K and 1 bar (−1.10 eV for O), so the growth that needs the least of that gas is taken, whether or not it is the best. From H₂ gas at 1000 K and 1 bar, whatever else that would form, H⁺ costs −0.43 eV with the Fermi level at the valence-band top.", "The following capture's numbers are only for information, and aren't settled, since a carrier has a wide orbital, which so small a cell confines. At a charge of 0 the defect can capture a hole from the valence-band top, which frees 1.56 eV. The atoms then move, by 3.2 amu^½ Å in mass-weighted distance, and give 0.29 eV to phonons, so the emission peaks at 1.27 eV. Of that relaxation, 0.11 eV is the correction for the cell's size, mostly for the ions' polarisation beyond it. The motion and its forces are only those within the cell. By the forces that set off that motion, the phonons' mean energy is 43 meV, and so the Huang–Rhys factor is 6.7. That makes the band 0.26 eV wide at half its height in the cold, and 0.32 eV at 300 K. The two states' parabolas cross 1.4 eV up, which is the classical barrier to capture without light. Any error in HSE06's gap passes into these energies.", "The level (0/−1) lies so near the conduction-band bottom that the charge −1 may not be stable. The charge 0 is stable by only 0.10 eV, which is within this method's error, so it may not be stable at all. Only its likeliest places were calculated, so a lower one may have been missed. Only the nearest neighbours are listed, so longer bonds may be left out."]}, "run_times": {"this_property": ["Our DFT code, r²SCAN single point (18 atoms, 45 k-points): 9 s on 4 vCPUs (AMD EPYC).", "Our DFT code, HSE06 single point with band energies (18 atoms, 54 k-points, bands at 2 k-points): 82 s on 16 vCPUs (AMD EPYC).", "Our DFT code, r²SCAN single point with band energies (18 atoms, 64 k-points, bands at 4 k-points): 10 s on 4 vCPUs (AMD EPYC).", "Our DFT code, r²SCAN DFPT Γ-point phonons, permittivity and Born charges with their ground state (18 atoms, 90 k-points, further k-points of its own for the field's response): 4.6 min on 4 vCPUs (Intel Xeon 6975P-C).", "pydefect, finite-size charge corrections, 12 runs: 2 to 3 s each on 4 vCPUs, summing to 25 s.", "Its runs, timed or not, include those on the perfect crystal, and any on an element, but not those behind its hull of competing phases."]}}